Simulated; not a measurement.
{"formula": "Y5Zn2Te2", "space_group": "Cmce", "property": "relaxed structure and formation energy", "method": {"name": "r²SCAN+rVV10", "program": "dft", "known_error": "On compounds with a large volume per atom in our tests, it missed measured formation enthalpies by 0.06 eV per atom and volumes by 1.7% on average. Its competing phases and elements may have used any of our builds. Put on one zero, their energies agreed within 0.13 meV per atom in nine of ten, but about one magnetic run in fifty ended in another state."}, "notes": ["A learned potential took the relaxation's first steps, and DFT finished it. No distortion of lower symmetry was looked for, except any that an order of spins or orbitals brings, so the crystal may be unstable against one.", "The values with spin–orbit coupling rest on a further run, with no atom moved and the spins started along c. All the others leave it out.", "The hull is built from a list of measured and predicted phases of these elements, in the same method. Most of those were relaxed by a learned potential and then loosely by DFT, which in a few left the potential's cell as it was.", "In our tests the cohesive energies of 22 transition metals missed by 0.4 eV per atom on average, and a compound carries its elements' errors in proportion.", "The states at the Fermi level are averaged over about 0.1 eV.", "A label such as Y1 counts that element's sites, in the structure's order.", "The formation energy is relative to hcp Y (ferromagnetic in r²SCAN+rVV10, unlike the real metal; the moments lower that metal by about 40 meV per Y atom), hcp Zn and trigonal Te."], "caution": "Some of these results are doubtful; see the notes after them.", "structure": {"cell": {"a": 15.362, "b": 7.895, "c": 7.841}, "sites": [["Y", "4a", 0, 0, 0], ["Y", "16g", 0.1266, 0.1672, 0.3345], ["Zn", "8f", 0, 0.1254, 0.6235], ["Te", "8d", 0.2054, 0, 0]], "relaxed_in": "r²SCAN+rVV10", "before_relaxation": {"source": "a calculated one from the Alexandria database", "space_group": "Cmce", "cell": {"a": 15.491, "b": 7.945, "c": 7.87}, "sites": [["Y", "4a", 0, 0, 0], ["Y", "16g", 0.1277, 0.167, 0.3354], ["Zn", "8f", 0, 0.1271, 0.6237], ["Te", "8d", 0.2047, 0, 0]]}}, "values": {"formation_energy_eV_per_atom": -0.89, "energy_above_hull_meV_per_atom": 6, "cohesive_energy_eV_per_atom": 4.23, "band_gap_eV": 0.0, "states_at_fermi_level_per_eV_per_atom": 0.63, "unenhanced_sommerfeld_coefficient_mJ_per_K2_per_mol_of_atoms": 1.48, "density_g_per_cm3": 5.8, "volume_Å3_per_atom": 26.42, "magnetic_order": "ferromagnetic", "kind_of_order_is_decided_in_this_method": false, "net_moment_μB_per_formula_unit": 0.92, "formation_energy_with_spin_orbit_eV_per_atom": -0.886, "band_gap_with_spin_orbit_eV": 0.0, "states_at_fermi_level_with_spin_orbit_per_eV_per_atom": 0.62, "dimensions_of_bonding": 3, "is_polar": false, "nearest_neighbours_Å": {"Zn–Zn": 2.77, "Y–Zn": 3.0, "Y–Te": 3.16}, "neighbours": {"Y1": "4 Zn at 3.11 Å, 2 Te at 3.16 Å and 8 Y at 3.52 Å", "Y2": "3 Zn (1 at 3.00, 1 at 3.03 and 1 at 3.04 Å), 3 Te (1 at 3.17 and 2 at 3.18 Å) and 2 Y at 3.52 Å", "Zn": "1 Zn at 2.77 Å and 8 Y at 3.00 to 3.11 Å", "Te": "7 Y (1 at 3.16, 2 at 3.17 and 4 at 3.18 Å)"}, "lowest_mixture_of_other_formulas": [{"formula": "Y6ZnTe5", "space_group": "C2/m", "share_of_atoms": 0.533, "formation_energy_eV_per_atom": -1.411, "structure_is_from": "Alexandria"}, {"formula": "Y2Zn", "space_group": "Pnma", "share_of_atoms": 0.333, "formation_energy_eV_per_atom": -0.272, "structure_is_from": "OQMD"}, {"formula": "YZn", "space_group": "Pm-3m", "share_of_atoms": 0.133, "formation_energy_eV_per_atom": -0.383, "structure_is_from": "the Materials Project"}], "energy_above_that_mixture_meV_per_atom": 5}, "notes_on_the_results": {"notes": ["Through its 2 Te, Y1 shares corners with 12 Y (Y–Te–Y 68 to 144°). Through its 3 Te, Y2 shares edges with 2 Y, and corners with 14 Y (Y–Te–Y 68 to 145°). That count leaves out Zn.", "The crystal lies 6 meV per atom above another structure of this formula, one built by analogy with a form of Y₅Fe₂Te₂, in space group Cmcm. That structure has a formation energy of −0.896 eV per atom and 25.8 Å³ per atom, and is listed with 18 atoms in its primitive cell. On its own mesh of k-points, that structure's gap is zero in r²SCAN+rVV10 (a full calculation may find another magnetic order, and a gap that differs by about 1 eV).", "The relaxed crystal is itself among the listed phases, one from Alexandria.", "The magnetic order is undecided, since the lowest states are too close to rank with confidence. DFT often gives a metal weak moments that the real one lacks, so this one's may not be real."]}, "run_times": {"relaxation_and_ground_state": ["The learned potential PET-MAD, first guess at the structure, which DFT may not use (18 atoms): 15 s on 4 vCPUs (AMD EPYC).", "r²SCAN+rVV10 single point (18 atoms, 16 k-points, spin-polarised): 40 s on 4 vCPUs (AMD EPYC).", "r²SCAN+rVV10 single point, 13 runs: from 7 s (18 atoms, 90 k-points, light settings) to 54 s (18 atoms, 90 k-points, spin-polarised, light settings) on 16 vCPUs (AMD EPYC), summing to 5.8 min.", "r²SCAN+rVV10 relaxation, 2 runs (18 atoms, 90 k-points): 19 s (4 steps) and 31 s (spin-polarised, 5 steps) on 16 vCPUs (AMD EPYC).", "r²SCAN+rVV10 single point with band energies (18 atoms, 200 k-points, bands at 95 k-points, spin-polarised): 83 s on 16 vCPUs (AMD EPYC).", "r²SCAN+rVV10 single point with density of states (18 atoms, 36 k-points, 288-point k-mesh for the density of states, spin-polarised): 37 s on 16 vCPUs (AMD EPYC).", "r²SCAN+rVV10+SOC single point with density of states (18 atoms, 36 k-points, 288-point k-mesh for the density of states): 98 s on 16 vCPUs (AMD EPYC).", "Together these used 2.8 vCPU-hours."]}}